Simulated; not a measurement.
{"formula": "Ag4ZnCl6", "space_group": "Cc", "property": "relaxed structure and formation energy", "method": {"name": "r²SCAN+rVV10", "program": "dft", "known_error": "On compounds with a large volume per atom in our tests, it missed measured formation enthalpies by 0.06 eV per atom and volumes by 1.7% on average. Its competing phases and elements may have used any of our builds. Put on one zero, their energies agreed within 0.13 meV per atom in nine of ten, but about one magnetic run in fifty ended in another state."}, "notes": ["The hull is built from a list of measured and predicted phases of these elements, in the same method. Most of those were relaxed by a learned potential and then loosely by DFT, which in a few left the potential's cell as it was.", "In our tests the cohesive energies of 22 transition metals missed by 0.4 eV per atom on average, and a compound carries its elements' errors in proportion.", "A label such as Ag1 counts that element's sites, in the structure's order.", "The formation energy is relative to fcc Ag, hcp Zn and Cl₂ molecules.", "Our list of phases has no other structure of this formula, so none was compared.", "r²SCAN+rVV10 puts Cu's and Ag's filled d levels too high, so such a compound's gap is typically 1 to 2 eV too narrow, and can close."], "caution": "Some of these results are doubtful; see the notes after them.", "structure": {"cell": {"a": 12.082, "b": 7.107, "c": 12.525, "beta": 106.99}, "sites": [["Ag", "4a", 0, 0.0548, 0], ["Ag", "4a", 0.1511, 0.2911, 0.337], ["Ag", "4a", 0.3017, 0.3294, 0.6965], ["Ag", "4a", 0.3539, 0.1183, 1.0276], ["Zn", "4a", 0.0629, 0.2365, 0.762], ["Cl", "4a", 0.0896, 0.493, 0.6626], ["Cl", "4a", 0.1524, -0.003, 0.1962], ["Cl", "4a", 0.1488, 0.2865, 0.9438], ["Cl", "4a", 0.3244, 0.2425, 0.5049], ["Cl", "4a", 0.3713, 0.3046, 0.2166], ["Cl", "4a", 0.453, 0.2527, 0.883]], "relaxed_in": "r²SCAN+rVV10", "before_relaxation": {"source": "a calculated one from the Alexandria database", "space_group": "Cc", "cell": {"a": 12.81, "b": 7.481, "c": 12.81, "beta": 108.85}, "sites": [["Ag", "4a", 0, 0.0774, 0], ["Ag", "4a", 0.1405, 0.2839, 0.3414], ["Ag", "4a", 0.3293, 0.3872, 0.6878], ["Ag", "4a", 0.3481, 0.1061, 0.997], ["Zn", "4a", 0.0758, 0.2387, 0.7534], ["Cl", "4a", 0.1284, 0.4897, 0.6805], ["Cl", "4a", 0.1444, 0.0113, 0.1982], ["Cl", "4a", 0.1469, 0.2655, 0.9403], ["Cl", "4a", 0.3264, 0.2392, 0.5027], ["Cl", "4a", 0.3885, 0.2656, 0.193], ["Cl", "4a", 0.4547, 0.2791, 0.8827]]}}, "values": {"formation_energy_eV_per_atom": -0.836, "energy_above_hull_meV_per_atom": 41, "cohesive_energy_eV_per_atom": 2.86, "band_gap_eV": 2.16, "gap_is_direct": true, "least_direct_gap_eV": 2.16, "density_g_per_cm3": 4.58, "volume_Å3_per_atom": 23.37, "magnetic_order": "none", "dimensions_of_bonding": 3, "is_polar": true, "nearest_neighbours_Å": {"Zn–Cl": 2.24, "Ag–Cl": 2.52}, "neighbours": {"Ag1": "4 Cl at 2.57 to 2.68 Å [AgCl₄ tetrahedron, angles 90 to 116°]", "Ag2": "5 Cl (4 at 2.52 to 2.74 and 1 at 3.29 Å) [1 more Cl at 3.42 Å]", "Ag3 and Ag4": "5 Cl at 2.57 to 2.96 Å", "Zn": "4 Cl (2 at 2.24, 1 at 2.26 and 1 at 2.28 Å) [ZnCl₄ tetrahedron, angles 103 to 115°]", "Cl1 and Cl2": "1 Zn at 2.26 to 2.28 Å and 3 Ag at 2.59 to 2.96 Å", "Cl3": "1 Zn at 2.24 Å and 3 Ag (1 at 2.67, 1 at 2.68 and 1 at 3.29 Å)", "Cl4": "4 Ag at 2.52 to 2.59 Å", "Cl5": "1 Zn at 2.24 Å and 2 Ag at 2.67 and 2.72 Å", "Cl6": "4 Ag (2 at 2.57, 1 at 2.63 and 1 at 2.64 Å)"}, "shortest_distances_of_other_pairs_Å": {"Ag–Zn": 3.29, "Ag–Ag": 3.64}, "lowest_mixture_of_other_formulas": [{"formula": "AgCl", "space_group": "Fm-3m", "share_of_atoms": 0.727, "formation_energy_eV_per_atom": -0.673, "structure_is_from": "the Materials Project"}, {"formula": "ZnCl2", "space_group": "P4_2/nmc", "share_of_atoms": 0.273, "formation_energy_eV_per_atom": -1.424, "structure_is_from": "the Materials Project"}], "energy_above_that_mixture_meV_per_atom": 41}, "notes_on_the_results": {"notes": ["DFT reaches this structure both by itself and after a learned potential has taken the relaxation's first steps. No distortion of lower symmetry was looked for, except any that an order of spins or orbitals brings, so the crystal may be unstable against one.", "The crystal's relaxation moved far from the starting structure.", "Through its 4 Cl, Ag1 shares corners with 10 Ag (Ag–Cl–Ag 89 to 139°) and 2 Zn. Through its 5 Cl, Ag2 shares an edge with 1 Zn, and corners with 12 Ag (Ag–Cl–Ag 95 to 139°) and 1 Zn. Through their 5 Cl, Ag3 and Ag4 each share an edge with 1 Zn, and corners with 11 Ag (Ag–Cl–Ag 89 to 137°) and 1 Zn. Through its 4 Cl, Zn shares edges with 3 Ag, and corners with 5 Ag.", "No moments survive from a start with parallel spins.", "The band gap is direct, at Γ."]}, "run_times": {"relaxation_and_ground_state": ["The learned potential PET-MAD, first guess at the structure, which DFT may not use (22 atoms): 21 s on 4 vCPUs (Intel Xeon).", "r²SCAN+rVV10 single point, 3 runs (22 atoms): from 24 s (18 k-points, spin-polarised) to 38 s (72 k-points) on 4 vCPUs, summing to 96 s.", "r²SCAN+rVV10 relaxation, 2 runs (22 atoms): 17 s (24 k-points, 8 steps) and 24 s (15 k-points, 7 steps) on 16 vCPUs (AMD EPYC).", "r²SCAN+rVV10 relaxation (22 atoms, 15 k-points, 2 steps): 16 s on 4 vCPUs (Intel Xeon 6975P-C).", "r²SCAN+rVV10 single point with band energies, 2 runs (22 atoms, 24 k-points): 54 s (bands at 5 k-points) and 87 s (bands at 54 k-points) on 4 vCPUs (Intel Xeon).", "Together these used 29 vCPU-minutes."]}}